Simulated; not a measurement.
{"formula": "Ca2RhSbO6", "space_group": "P2_1/c", "property": "elastic stiffness", "method": {"name": "r²SCAN, from the stresses under strains of about 1% with the atoms relaxed, at 0 K", "program": "dft", "known_error": "In our tests of r²SCAN on semiconductors and insulators without moments, the bulk modulus was typically 6% from the measured one (167 crystals), and the shear modulus 4%, mostly too high (57)."}, "notes": ["The constants are the independent ones, in Voigt's notation, with x along a and y in the plane of a and b.", "The first three moduli are a polycrystal's, as Hill's means of Reuss's and Voigt's bounds, and they give the sound speeds and the Debye temperature. The hydrostatic bulk modulus is a single crystal's, in the limit of zero pressure. The minimum conductivity is Cahill's estimate of what vibrations alone would carry in the same solid fully disordered, at high temperature, and isn't the crystal's.", "An elastically stable crystal can still have unstable vibrations.", "The values leave out spin–orbit coupling.", "The remaining notes are on the crystal's structure and ground state.", "In our tests on compounds of Rh, Ir, Pd, Pt or Au with oxygen or a halogen, the gap in r²SCAN was typically 30 to 50% narrower than HSE06's, which may itself be too wide."], "structure": {"cell": {"a": 5.426, "b": 5.597, "c": 9.377, "beta": 124.48}, "sites": [["Ca", "4e", 0.2317, 0.0582, 0.7482], ["Rh", "2a", 0, 0, 0], ["Sb", "2d", 0.5, 0, 0.5], ["O", "4e", 0.1517, 0.1952, 0.4496], ["O", "4e", 0.2524, 0.7076, 0.445], ["O", "4e", 0.3572, 0.0344, 0.2539]], "relaxed_in": "r²SCAN", "starting_structure": "a calculated one from the Alexandria database"}, "values": {"bulk_modulus_GPa": 174, "shear_modulus_GPa": 81.8, "young_modulus_GPa": 212, "poisson_ratio": 0.3, "elastically_stable": true, "elastic_constants_GPa": {"C11": 259, "C12": 151, "C13": 101, "C22": 291, "C23": 101, "C33": 314, "C44": 86.6, "C55": 64.5, "C66": 104, "C15": -4.7, "C25": -8.1, "C35": 24.3, "C46": -5.6}, "density_g_per_cm3": 5.67, "hydrostatic_bulk_modulus_GPa": 174, "bulk_modulus_bounds_GPa": [174, 175], "shear_modulus_bounds_GPa": [78.7, 84.9], "universal_anisotropy_index": 0.4, "bulk_over_shear_modulus": 2.13, "young_moduli_along_x_y_z_GPa": [171, 195, 254], "linear_compressibilities_along_x_y_z_per_TPa": [2.12, 1.62, 2.01], "longitudinal_sound_speed_km_per_s": 7.07, "transverse_sound_speed_km_per_s": 3.8, "mean_sound_speed_km_per_s": 4.24, "debye_temperature_K": 556, "minimum_lattice_thermal_conductivity_W_per_m_K": 1.6}, "ground_state": {"method": "r²SCAN", "program": "dft", "energy_above_hull_meV_per_atom": 26, "magnetic_order": "none"}, "run_times": {"this_property": ["r²SCAN relaxation in a fixed cell for the elastic constants, 9 runs (20 atoms, 90 k-points): from 10 s (1 step) to 19 s (4 steps) on 16 vCPUs (AMD EPYC), summing to 2.4 min."]}}